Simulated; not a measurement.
{"formula": "Sr2Zr7O16", "space_group": "R-3", "property": "doping limits", "method": {"name": "r²SCAN supercells of the charged native defects, at one k-point, corrected for their size, and set against HSE06's band edges", "program": "VASP 6.6.1, with our DFT code for the band edges and the permittivity, and pydefect 0.10.1 for the correction", "known_error": "Where two crystals' limits differed by 0.75 eV or more, the one with the lower value had reached the higher measured carrier density in 26 of 26 p-type pairs, mostly against three oxides, and 36 of 47 n-type ones, and in wide gaps the limits can be too hopeful by 0.7 eV or more."}, "notes": ["The limits are from vacancies of Sr, Zr and O; interstitial Sr, Zr and O; the antisites O on Sr, O on Zr, Sr on O, Zr on O, Zr on Sr and Sr on Zr. Of the sites of O, only three were calculated. Net charges are in brackets, with any spin. With its electrons paired, each is taken at its usual charges, or, if it has none, at growing charges of both signs, up to one that is too great for it, and beyond 4 only as far as its ions' full charges lead. Unpaired electrons are tried where one of those states has a level for them. A listed state needn't be the defect's stable one anywhere in the gap, and at a high charge may include carriers that the host traps beside it. The supercell has 75 atoms, and its images lie 9.7 Å apart. There, at one mean-value k-point, away from Γ, VASP relaxed 103 defect structures with PBEsol, and then, with r²SCAN, each defect's best at each charge that it held. A relaxation stops, often at its first step in the second functional, once it is predicted to gain under 4 meV more in the first or 8 meV in the second, and that gain is counted. One that runs out of steps may have up to 50 meV left. The size correction (after Kumagai and Oba) uses a static permittivity of 20 to 22 by axis.", "A limit is the Fermi level at which the first of these native defects costs nothing, and says nothing of whether a dopant dissolves or is shallow.", "Aligned by the mean electrostatic potential, HSE06's valence-band top lies 0.72 eV below r²SCAN's, and its conduction-band bottom 0.38 eV above r²SCAN's, whose gap is 4.57 eV with the supercell's settings. HSE06 can make a gap this wide too narrow, and both limits too hopeful. In our tests the limits were up to 0.7 eV too hopeful in main-group oxides and nitrides, and the gaps fell shortest in salts, while those of titanates and a tantalate were about right. The chemical potentials are bounded by the crystal's competing phases, calculated in our DFT code with r²SCAN at 0 K, and by O₂ at 1000 K and 1 bar, with free energies from CODATA and the NIST-JANAF tables. Any lower form of its own formula is ignored.", "The remaining notes are on the crystal's structure and ground state.", "The gap in r²SCAN is typically 20 to 30% too narrow, by our tests."], "structure": {"cell": {"a": 6.417, "c": 26.833}, "sites": [["Sr", "6c", 0, 0, 0.3335], ["Zr", "3a", 0, 0, 0], ["Zr", "18f", 0.0015, 0.3715, 0.885], ["O", "6c", 0, 0, 0.2367], ["O", "6c", 0, 0, 0.4283], ["O", "18f", 0.0057, 0.2802, 0.9577], ["O", "18f", 0.0135, 0.2898, 0.1367]], "relaxed_in": "r²SCAN", "starting_structure": "a calculated one from the Materials Project"}, "values": {"host_band_gap_eV": 5.67, "p_type_limit_above_valence_band_eV": 1.62, "n_type_limit_below_conduction_band_eV": 0.37, "growth_for_these_limits": "the best for each doping", "are_only_lower_bounds": true}, "ground_state": {"method": "r²SCAN", "program": "our DFT code", "energy_above_hull_meV_per_atom": 0, "magnetic_order": "none"}, "notes_on_the_results": {"notes": ["p-type limit: 1.62 eV, counted from the valence-band top into the gap. With the Fermi level there, the O vacancy (2+) costs nothing. This is in the growth that favours p-type doping most, with chemical potentials, counted from the elements at 0 K, of −5.61 eV for Sr, −9.05 eV for Zr and −1.10 eV for O, in equilibrium with O₂ gas at 1000 K and 1 bar and solid SrZrO₃ from the Materials Project.", "In that growth, with the Fermi level at the valence-band top, the formation energies, in the order in which the donors would pin it, are −3.24 eV for the O vacancy (2+), −2.78 eV for Zr on Sr (2+), −4.19 eV for Zr on O (6+), −2.57 eV for interstitial Zr (4+), −1.13 eV for Zr on O (5+, spin 1/2), 0.82 eV for Sr on O (4+), 0.97 eV for interstitial Zr (3+, spin 1/2), 3.02 eV for Zr on O (4+), 2.08 eV for interstitial Sr (2+), 3.72 eV for Sr on O (3+, spin 1/2), 1.65 eV for Zr on Sr (+, spin 1/2), 6.20 eV for Zr on O (3+, spin 1/2), 7.66 eV for Sr on O (2+), 4.26 eV for O on Sr (+, spin 1/2), 9.83 eV for Zr on O (2+), 6.50 eV for interstitial Sr (+, spin 1/2), 12.04 eV for Sr on O (+, spin 1/2) and 14.00 eV for Zr on O (+, spin 1/2). Around the O vacancy (2+), its 3 nearest Zr (at first 2.11 Å away) move about 0.2 Å outwards, its 3 nearest O (at first 2.52 Å away) move about 0.35 Å inwards, and its nearest Sr (at first 2.54 Å away) moves about 0.1 Å outwards.", "n-type limit: 0.37 eV, counted from the conduction-band bottom into the gap. With the Fermi level there, interstitial O (2−) costs nothing. This is in the growth that favours n-type doping most, with chemical potentials, counted from the elements at 0 K, of −1.27 eV for Sr, −0.37 eV for Zr and −5.44 eV for O, in equilibrium with solid SrZrO₃ from the Materials Project and solid ZrO (structure by analogy). The limit depends on how stable solid ZrO really is, for which only a predicted structure was used.", "In that growth, with the Fermi level at the conduction-band bottom, the formation energies, in the order in which the acceptors would pin it, are −0.75 eV for interstitial O (2−), −0.63 eV for the Sr vacancy (2−), −0.80 eV for interstitial O (3−, spin 1/2), −0.49 eV for Sr on Zr (2−), −0.81 eV for O on Sr (4−), −0.37 eV for the Zr vacancy (4−), −0.33 eV for O on Zr (6−), 3.50 eV for O on Zr (5−, spin 1/2), 3.18 eV for Zr on O (4−), 3.39 eV for the Zr vacancy (3−, spin 1/2), 3.44 eV for O on Sr (3−, spin 1/2), 3.52 eV for Zr on O (3−, spin 1/2), 5.67 eV for O on Zr (4−), 3.59 eV for Zr on O (2−, spin 1), 8.47 eV for Sr on O (4−), 7.15 eV for Sr on O (3−, spin 1/2), 5.74 eV for O on Sr (2−), 2.99 eV for interstitial O (−, spin 1/2), 8.99 eV for O on Zr (3−, spin 1/2), 7.56 eV for Sr on O (2−, spin 1), 4.31 eV for Zr on O (−, spin 1/2), 4.78 eV for the Sr vacancy (−, spin 1/2), 12.44 eV for O on Zr (2−), 9.84 eV for O on Sr (−, spin 1/2) and 16.34 eV for O on Zr (−, spin 1/2). Where a defect costs more at a greater charge, by these energies it never takes that charge with the Fermi level in the gap. Interstitial O (2−) has 8 O at 2.31 to 2.51 Å and 6 Zr at 2.33 to 2.36 Å.", "O on Sr (2+), O on Zr (2+) and O on Zr (+) are left out, since each doesn't hold that charge here, and takes electrons from the valence band or from distant atoms. Sr on O (−) is left out, since it doesn't hold that charge here, and gives electrons to the conduction band or to distant atoms. Whether a defect holds a charge was tested only in PBEsol or r²SCAN, so a state that is left out might be held with the Fermi level between r²SCAN's band edge and HSE06's. The n-type limit lies beyond r²SCAN's own band edge, so such a state could pin the Fermi level sooner. A hole or an electron in a wide orbital that is made of a band's own states is taken to move with that band's edge from r²SCAN to HSE06. The formation energies above include that change, which is 0.72 eV for the Sr vacancy (−, spin 1/2).", "A self-trapped electron in the perfect crystal, which isn't counted here, costs nothing with the Fermi level perhaps 0.76 eV below the conduction-band bottom, so by this method it pins the Fermi level there first."]}, "run_times": {"this_property": ["Our DFT code, r²SCAN single point (25 atoms, 32 k-points): 5 s on 4 vCPUs (AMD EPYC 9R45).", "Our DFT code, HSE06 single point with band energies (25 atoms, 25 k-points, bands at 3 k-points): 96 s on 16 vCPUs (AMD EPYC).", "Our DFT code, r²SCAN single point with band energies (25 atoms, 81 k-points, bands at 4 k-points): 15 s on 4 vCPUs (Intel Xeon 6975P-C).", "Our DFT code, r²SCAN DFPT Γ-point phonons, permittivity and Born charges with their ground state (25 atoms, 32 k-points, further k-points of its own for the field's response): 51 s on 16 vCPUs (AMD EPYC).", "pydefect, finite-size charge corrections, 150 runs: 2 to 4 s each on 4 vCPUs, summing to 6.2 min.", "Its runs, timed or not, include those on the perfect crystal, and any on an element, but not those behind its hull of competing phases."]}}